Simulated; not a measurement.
{"formula": "TaNb2WTe8", "space_group": "Imm2", "property": "Bader charges", "method": {"name": "r²SCAN+rVV10, with Bader's analysis of the density", "program": "our DFT code", "known_error": "In our tests on over 100 crystals, our DFT code's and VASP's mean charges of an element differed by 0.01 e in the median, and by about 0.3 e at most, in perchlorates, where our DFT code's match a calculation with all the electrons."}, "notes": ["Sites are numbered by element in the order of the structure's list, and are given only where an element's atoms differ by 0.05 e or more.", "A Bader charge is not an oxidation state: in a salt it's usually smaller, and in an alloy it also counts how the atoms share the space.", "Our own script averages the atoms' charges, and gives any maximum of the density on a bond between two like atoms of a non-metal or metalloid to those atoms.", "Electrons between the atoms, as in an electride, count as an atom's unless the density has a maximum there.", "The values leave out spin–orbit coupling.", "The remaining notes are on the crystal's structure and ground state.", "r²SCAN+rVV10 can give a metal moments that are too large, or that the real one lacks, and can choose the wrong order."], "structure": {"cell": {"a": 3.661, "b": 27.987, "c": 6.331}, "sites": [["Ta", "2a", 0, 0, 0], ["Nb", "4d", 0, 0.2499, 0.0169], ["W", "2b", 0, 0.5, 0.0318], ["Te", "4d", 0, 0.0616, 0.3521], ["Te", "4d", 0, 0.1845, 0.6831], ["Te", "4d", 0, 0.3157, 0.6841], ["Te", "4d", 0, 0.4338, 0.3474]], "relaxed_in": "r²SCAN+rVV10", "starting_structure": "a calculated one, made by putting other elements into a structure from the Materials Project or the Crystallography Open Database and relaxing it with the learned potential PET-OMat"}, "values": {"mean_charges_e": {"Ta": 1.29, "Nb": 1.2, "W": 0.72, "Te": -0.55}, "charges_of_unlike_sites_e": {"Te1": -0.45, "Te2": -0.6, "Te3": -0.61, "Te4": -0.54}, "mean_basin_volumes_Å3": {"Ta": 15.9, "Nb": 15.8, "W": 17.6, "Te": 32.4}}, "ground_state": {"method": "r²SCAN+rVV10", "program": "our DFT code", "energy_above_hull_meV_per_atom": 30, "magnetic_order": "antiferromagnetic"}, "run_times": {"this_property": ["Our DFT code, r²SCAN+rVV10 single point with Bader charges (24 atoms, 196 k-points, spin-polarised): 11 min on 16 vCPUs (AMD EPYC)."]}}